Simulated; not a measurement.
{"formula": "LiBa2PuO6", "space_group": "Fm-3m", "property": "electric field gradients and quadrupole couplings", "method": {"name": "r²SCAN+U (U = 1 eV on Pu)", "program": "dft", "known_error": "These runs use the DFT code's usual PAW data, as the ground state did."}, "notes": ["The gradients are for atoms at rest. Vzz is the tensor's principal value of largest size. A coupling is the size of eQVzz/h, for the isotope's tabulated quadrupole moment Q (Stone, IAEA, INDC(NDS)-0833, 2021).", "Spin–orbit coupling is left out, which can move the gradients at and beside Pu. In our tests it moved some heavy elements' by next to nothing, and Bi's in Bi₂Se₃ by over half.", "The gradients are those of the magnetic state, whose order, uneven filling of the orbitals or slight distortion can give a site a gradient or an asymmetry that the structure's symmetry forbids. Where it makes a site's atoms differ, the largest is given. An NQR line leaves out the hyperfine field of that order, which would split it.", "The remaining notes are on the crystal's structure and ground state.", "With spin–orbit coupling a gap in r²SCAN+U is usually too narrow, so it needn't be nearer the real one than the gap without.", "r²SCAN+U can choose the wrong magnetic order, or give one to a crystal that really has none."], "caution": "The crystal's structure or ground state is in some doubt; see the notes after the results.", "values": {"sites": {"Li": {"Vzz_1e21_V_per_m2": 0.0}, "Ba": {"Vzz_1e21_V_per_m2": 0.0}, "Pu": {"Vzz_1e21_V_per_m2": null}, "O": {"Vzz_1e21_V_per_m2": 4.44, "asymmetry": 0.0, "Vzz_axis": "along ⟨100⟩ (along its bonds to Li and Pu)", "isotope": "17O", "quadrupole_coupling_size_MHz": 2.75, "highest_NQR_line_MHz": 0.824}}}, "structure": {"cell": {"a": 8.343}, "sites": [["Li", "4a", 0, 0, 0], ["Ba", "8c", 0.25, 0.25, 0.25], ["Pu", "4b", 0.5, 0.5, 0.5], ["O", "24e", 0.2605, 0, 0]], "relaxed_in": "r²SCAN+U (U = 1 eV on Pu)", "starting_structure": "a calculated one from the Alexandria database"}, "ground_state": {"method": "r²SCAN+U", "program": "dft", "energy_above_hull_meV_per_atom": 0, "magnetic_order": "antiferromagnetic"}, "notes_on_the_results": {"notes": ["In 10²¹ V/m², Vzz comes out as −0.01 (asymmetry 0.00) at Pu. That isn't given as a value, since the f shell may be partly filled, and this calculation can't be relied on for which of its orbitals are filled.", "Among the atoms of O, Vzz lies along 3 different directions.", "By Löwdin's projections in the DFT code, O's p orbital along the axis of Vzz holds 1.51 electrons, and the two across it 1.63 each on average. These counts move charge from anions to cations, so they compare only between sites with like neighbours, and to about 0.03 electron. In our tests an imbalance of under 0.2 electron followed the gradient poorly.", "The remaining notes are on the crystal's structure and ground state.", "The crystal's relaxation began in space group C2/m with 10 atoms in the primitive cell, and ended within 0.03 Å of the higher symmetry of space group Fm-3m.", "The ground state's moments on plutonium are the spins alone, without the orbital moments that spin–orbit coupling brings. The real moments on plutonium, and their order, may be quite different, or they may vanish.", "The electrons with a U may settle in several states, and this is the lowest that a search found in this cell."]}, "run_times": {"this_property": ["r²SCAN+U single point with electric field gradients (20 atoms, 150 k-points, spin-polarised): 95 s on 4 vCPUs (Intel Xeon).", "r²SCAN+U single point (20 atoms, 150 k-points, spin-polarised): 85 s on 16 vCPUs (Intel Xeon).", "Together these used 29 vCPU-minutes."]}}